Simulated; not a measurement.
{"formula": "C12H14Cl2Te", "space_group": "P-1", "property": "relaxed structure and formation energy", "method": {"name": "r²SCAN+rVV10", "program": "dft", "known_error": "On molecular and organic crystals with hydrogen in our tests, none with a Hubbard U, it put 14 formation energies 0.1 eV per atom below their measured enthalpies, and made volumes 5% too small, on average. Its competing phases and elements may have used any of our builds. Put on one zero, their energies agreed within 0.13 meV per atom in nine of ten, but about one magnetic run in fifty ended in another state."}, "notes": ["The values with spin–orbit coupling rest on a further run, with no atom moved. All the others leave it out.", "The hull is built from a list of measured and predicted phases of these elements, in the same method. Most of those were relaxed by a learned potential and then loosely by DFT, which in a few left the potential's cell as it was.", "The formation energy leaves out zero-point energy, which matters with so much hydrogen.", "The cohesive energy is relative to free atoms, and not to free molecules.", "An organic compound can lie far above the hull and still keep, since its bonds change only over high barriers.", "The groups are judged by their atoms' distances, and leave out bonds to metals.", "A label such as C1 counts that element's sites, in the structure's order.", "Our list of phases has no other structure of this formula, so none was compared.", "In a crystal of molecules, the gap in r²SCAN+rVV10 was typically 35 to 45% narrower than by G₀W₀ in our tests."], "structure": {"cell": {"a": 8.475, "b": 8.695, "c": 10.384, "alpha": 112.56, "beta": 106.67, "gamma": 96.55}, "sites": [["C", "2i", 0.0884, 0.4501, 0.2986], ["C", "2i", 0.1121, 0.4832, 0.1708], ["C", "2i", 0.1104, 0.2424, 0.4144], ["C", "2i", 0.1369, 0.2843, 0.2926], ["C", "2i", 0.2345, 0.94, 0.2227], ["C", "2i", 0.2692, 0.8771, 0.1111], ["C", "2i", 0.3113, 0.8885, 0.8912], ["C", "2i", 0.3107, 0.8035, 0.982], ["C", "2i", 0.3567, 0.8163, 0.7671], ["C", "2i", 0.3543, 0.6452, 0.9457], ["C", "2i", 0.4014, 0.66, 0.7323], ["C", "2i", 0.3995, 0.5746, 0.8214], ["H", "2i", -0.0234, 0.2068, 0.3998], ["H", "2i", 0.0439, 0.5595, 0.7081], ["H", "2i", 0.0374, 0.3742, 0.0631], ["H", "2i", 0.0612, 0.1782, 0.1829], ["H", "2i", 0.0725, 0.5975, 0.1691], ["H", "2i", 0.1673, 0.5581, 0.4064], ["H", "2i", 0.1815, 0.3441, 0.5267], ["H", "2i", 0.2457, 0.5011, 0.1811], ["H", "2i", 0.2702, 0.297, 0.3017], ["H", "2i", 0.2779, 1.0109, 0.9197], ["H", "2i", 0.36, 0.8831, 0.6983], ["H", "2i", 0.35, 0.5786, 0.0145], ["H", "2i", 0.4315, 0.4516, 0.7922], ["H", "2i", 0.437, 0.6044, 0.6352], ["Te", "2i", 0.2042, 0.0243, 0.4221], ["Cl", "2i", 0.1079, 0.1587, 0.7157], ["Cl", "2i", 0.4953, 0.2279, 0.5461]], "relaxed_in": "r²SCAN+rVV10", "before_relaxation": {"source": "a measured one from the Crystallography Open Database", "space_group": "P-1", "cell": {"a": 8.761, "b": 8.891, "c": 10.44, "alpha": 112.42, "beta": 106.1, "gamma": 96.41}, "sites": [["C", "2i", 0.094, 0.4409, 0.2968], ["C", "2i", 0.1164, 0.4748, 0.1709], ["C", "2i", 0.1186, 0.2408, 0.4152], ["C", "2i", 0.1455, 0.2818, 0.2944], ["C", "2i", 0.2442, 0.9437, 0.2307], ["C", "2i", 0.2745, 0.883, 0.1197], ["C", "2i", 0.3078, 0.891, 0.897], ["C", "2i", 0.313, 0.8105, 0.9879], ["C", "2i", 0.3503, 0.8209, 0.7724], ["C", "2i", 0.3565, 0.6585, 0.9521], ["C", "2i", 0.3963, 0.6713, 0.7384], ["C", "2i", 0.3978, 0.5887, 0.8271], ["H", "2i", 0.0021, 0.2169, 0.3985], ["H", "2i", 0.0201, 0.5711, 0.7111], ["H", "2i", 0.0497, 0.3826, 0.0785], ["H", "2i", 0.0833, 0.1886, 0.1993], ["H", "2i", 0.0845, 0.576, 0.1754], ["H", "2i", 0.1591, 0.5354, 0.3901], ["H", "2i", 0.1722, 0.3383, 0.5093], ["H", "2i", 0.2294, 0.4872, 0.1789], ["H", "2i", 0.2605, 0.2959, 0.3056], ["H", "2i", 0.276, 0.9916, 0.9195], ["H", "2i", 0.3477, 0.8751, 0.7115], ["H", "2i", 0.358, 0.6035, 0.0122], ["H", "2i", 0.4265, 0.4864, 0.8028], ["H", "2i", 0.4264, 0.6257, 0.6555], ["Te", "2i", 0.21, 0.0307, 0.4272], ["Cl", "2i", 0.0838, 0.1483, 0.7088], ["Cl", "2i", 0.4876, 0.2241, 0.5457]]}}, "values": {"formation_energy_eV_per_atom": -0.051, "energy_above_hull_meV_per_atom": 174, "cohesive_energy_eV_per_atom": 4.55, "band_gap_eV": 3.13, "gap_is_direct": false, "least_direct_gap_eV": 3.14, "density_g_per_cm3": 1.81, "volume_Å3_per_atom": 11.29, "magnetic_order": "none", "formation_energy_with_spin_orbit_eV_per_atom": -0.05, "band_gap_with_spin_orbit_eV": 3.11, "least_direct_gap_with_spin_orbit_eV": 3.12, "covalent_groups_of_non_metals_per_formula_unit": {"C12H14Cl2Te": 1}, "dimensions_of_bonding": 0, "is_polar": false, "nearest_neighbours_Å": {"C–H": 1.08, "C–C": 1.21, "C–Te": 2.02, "Te–Cl": 2.51}, "neighbours": {"C1 and C4": "2 H at 1.09 to 1.10 Å (106 to 107° apart) and 2 C at 1.51 to 1.53 Å (C–C–C 110 to 112°)", "C2": "3 H at 1.09 Å and 1 C at 1.52 Å", "C3": "2 H at 1.09 Å (110° apart), 1 C at 1.51 Å and 1 Te at 2.16 Å (C–C–Te 112°)", "C5": "1 C at 1.21 Å and 1 Te at 2.02 Å (C–C–Te 170°)", "C6": "2 C at 1.21 and 1.41 Å (179° apart)", "C7, C9, C10, C11 and C12": "1 H at 1.08 Å and 2 C at 1.39 to 1.40 Å (C–C–C 120°)", "C8": "3 C (2 at 1.40 and 1 at 1.41 Å)", "H1, H2, H3, H4, H5, H6, H7, H8, H9, H10, H11, H12, H13 and H14": "1 C at 1.08 to 1.10 Å", "Te": "2 C at 2.02 and 2.16 Å (97° apart) and 2 Cl at 2.51 and 2.59 Å", "Cl1 and Cl2": "1 Te at 2.51 to 2.59 Å"}, "lowest_mixture_of_other_formulas": [{"formula": "CH4", "space_group": "I-43m", "share_of_atoms": 0.603, "formation_energy_eV_per_atom": -0.258, "structure_is_from": "the Materials Project"}, {"formula": "C", "share_of_atoms": 0.293}, {"formula": "TeCl4", "space_group": "C2/c", "share_of_atoms": 0.069, "formation_energy_eV_per_atom": -0.803, "structure_is_from": "the Materials Project"}, {"formula": "Te3Cl2", "space_group": "P2_1/c", "share_of_atoms": 0.035, "formation_energy_eV_per_atom": -0.421, "structure_is_from": "the Materials Project"}], "energy_above_that_mixture_meV_per_atom": 174}, "measured": ["Measured at 293 K: a = 8.761 Å, b = 8.891 Å, c = 10.440 Å, α = 112.42°, β = 106.10° and γ = 96.41° (Zukerman-Schpector et al., Acta Crystallographica C, 1999; COD 2008363). The relaxed volume is 6.5% smaller. In the measured cell, the relaxed fractional coordinates put every atom but H within 0.21 Å of its measured place, and every H within 0.30 Å. A measured place of H is often rough, above all where it was found with X-rays, which hardly see H and put it too near the atom that it is bonded to."], "notes_on_the_results": {"notes": ["DFT reaches this structure both by itself and after a learned potential has taken the relaxation's first steps. No distortion of lower symmetry was looked for, except any that an order of spins or orbitals brings, so the crystal may be unstable against one.", "Its volume ends 6% smaller than in the measured structure from which it began. The calculation leaves out thermal and zero-point expansion.", "The strongest bonds, judged by their lengths, form separate C₁₂H₁₄TeCl₂ groups, and the shortest contact between those is H–H at 2.34 Å. Between atoms other than H it is C–C at 3.19 Å.", "The formation energy is relative to graphite, H₂ molecules, trigonal Te and Cl₂ molecules.", "No moments survive from a start with parallel spins.", "The band gap is indirect, from the zone-boundary point k = (0.5, 0.5, −0.5) to the zone-boundary point k = (0, 0.5, 0). The least direct gap lies at the zone-boundary point k = (0, 0.5, 0). Here k is in the reciprocal axes of the conventional cell."]}, "run_times": {"relaxation_and_ground_state": ["The learned potential PET-MAD, first guess at the structure, which DFT may not use (58 atoms): 30 s on 4 vCPUs (AMD EPYC).", "r²SCAN+rVV10 single point, 3 runs (58 atoms): from 9 s (12 k-points) to 16 s (18 k-points, spin-polarised) on 16 vCPUs, summing to 36 s.", "r²SCAN+rVV10 relaxation, 4 runs (58 atoms): from 9 s (18 k-points, 2 steps) to 39 s (80 k-points, 2 steps) on 16 vCPUs, summing to 99 s.", "r²SCAN+rVV10 single point with band energies, 2 runs (58 atoms, 18 k-points): 32 s (bands at 62 k-points) and 52 s (bands at 77 k-points) on 16 vCPUs.", "r²SCAN+rVV10+SOC single point with band energies (58 atoms, 12 k-points, bands at 13 k-points): 22 s on 16 vCPUs (AMD EPYC).", "Together these used 66 vCPU-minutes."]}}